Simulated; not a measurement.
{"formula": "La2Pd5Pt", "space_group": "Pbam", "property": "relaxed structure and formation energy", "method": {"name": "r²SCAN", "program": "our DFT code", "known_error": "On alloys and other crystals with few anions or none in our tests, it missed measured formation enthalpies by 0.05 eV per atom and volumes by 1.5% on average. Its competing phases and elements may have used any of our builds. Put on one zero, their energies agreed within 0.13 meV per atom in nine of ten, but about one magnetic run in fifty ended in another state."}, "notes": ["A learned potential took the relaxation's first steps, and DFT finished it. No distortion of lower symmetry was looked for, except any that an order of spins or orbitals brings, so the crystal may be unstable against one.", "The values with spin–orbit coupling rest on a further run, with no atom moved. All the others leave it out. In our tests on six compounds, our DFT code and VASP differed by 0.01 eV per atom on average in the coupling's effect on the formation energy.", "The hull is built from a list of measured and predicted phases of these elements, in the same method. Most of those were relaxed by a learned potential and then loosely by DFT, which in a few left the potential's cell as it was.", "In our tests the cohesive energies of 22 transition metals missed by 0.4 eV per atom on average, and a compound carries its elements' errors in proportion.", "The states at the Fermi level are averaged over about 0.1 eV.", "A label such as Pd1 counts that element's sites, in the structure's order.", "The formation energy is relative to double hcp La, fcc Pd (ferromagnetic in r²SCAN, unlike the real metal; the moments lower that metal by about 10 meV per Pd atom) and fcc Pt.", "Our list of phases has no other structure of this formula, so none was compared."], "values": {"formation_energy_eV_per_atom": -0.843, "energy_above_hull_meV_per_atom": 15, "cohesive_energy_eV_per_atom": 5.1, "band_gap_eV": 0.0, "states_at_fermi_level_per_eV_per_atom": 0.24, "unenhanced_sommerfeld_coefficient_mJ_per_K2_per_mol_of_atoms": 0.58, "density_g_per_cm3": 11.23, "volume_Å3_per_atom": 18.58, "magnetic_order": "none", "formation_energy_with_spin_orbit_eV_per_atom": -0.828, "band_gap_with_spin_orbit_eV": 0.0, "states_at_fermi_level_with_spin_orbit_per_eV_per_atom": 0.25, "dimensions_of_bonding": 3, "is_polar": false, "nearest_neighbours_Å": {"La–Pd": 2.97, "Pd–Pd": 2.97, "Pd–Pt": 2.97}, "neighbours": {"La": "10 Pd (6 at 2.97 and 4 at 2.98 Å) and 2 Pt at 2.97 Å [cuboctahedron]", "Pd1": "4 La at 2.97 Å, 6 Pd (4 at 2.97 and 2 at 2.99 Å) and 2 Pt at 2.97 Å [cuboctahedron]", "Pd2": "6 Pd (4 at 2.97 and 2 at 2.98 Å), 2 Pt at 2.97 Å and 4 La (2 at 2.97 and 2 at 2.98 Å) [cuboctahedron]", "Pd3": "1 Pt at 2.97 Å, 7 Pd (4 at 2.97, 2 at 2.98 and 1 at 2.99 Å) and 4 La (2 at 2.97 and 2 at 2.98 Å) [cuboctahedron]", "Pt": "8 Pd at 2.97 Å and 4 La at 2.97 Å [cuboctahedron]"}, "lowest_mixture_of_other_formulas": [{"formula": "LaPd3", "space_group": "Pm-3m", "share_of_atoms": 0.786, "formation_energy_eV_per_atom": -0.82, "structure_is_from": "the Materials Project"}, {"formula": "La3Pd2Pt7", "space_group": "R-3m", "share_of_atoms": 0.214, "formation_energy_eV_per_atom": -1.001, "structure_is_from": "Alexandria"}], "energy_above_that_mixture_meV_per_atom": 15}, "structure": {"cell": {"a": 5.947, "b": 11.901, "c": 4.2}, "sites": [["La", "4g", 0.2501, 0.3752, 0], ["Pd", "2b", 0, 0, 0.5], ["Pd", "4g", 0.2495, 0.6249, 0], ["Pd", "4h", 0.0002, 0.7492, 0.5], ["Pt", "2d", 0, 0.5, 0.5]], "relaxed_in": "r²SCAN", "before_relaxation": {"source": "a calculated one from the Alexandria database", "space_group": "Pbam", "cell": {"a": 5.979, "b": 11.966, "c": 4.238}, "sites": [["La", "4g", 0.2496, 0.3753, 0], ["Pd", "2b", 0, 0, 0.5], ["Pd", "4g", 0.2498, 0.6248, 0], ["Pd", "4h", 0.0002, 0.7492, 0.5], ["Pt", "2d", 0, 0.5, 0.5]]}}, "notes_on_the_results": {"notes": ["The relaxed crystal is itself among the listed phases, one from Alexandria.", "No lower state came from starting with parallel spins.", "Its electrons could fill whole bands, but these overlap the next by at least 1.17 eV."]}, "run_times": {"relaxation_and_ground_state": ["The learned potential PET-MAD, first guess at the structure, which DFT may not use (16 atoms): 10 s on 4 vCPUs (Intel Xeon).", "Our DFT code, r²SCAN single point, 2 runs (16 atoms): 35 s (126 k-points, light settings) and 61 s (32 k-points, spin-polarised) on 4 vCPUs (Intel Xeon).", "Our DFT code, r²SCAN single point, 3 runs (16 atoms): from 19 s (126 k-points, spin-polarised, light settings) to 26 s (288 k-points) on 16 vCPUs (Intel Xeon), summing to 68 s.", "Our DFT code, r²SCAN relaxation, 2 runs (16 atoms, 4 steps): 12 s (288 k-points) and 22 s (140 k-points) on 16 vCPUs.", "Our DFT code, r²SCAN single point with band energies (16 atoms, 160 k-points, bands at 156 k-points): 32 s on 16 vCPUs (Intel Xeon).", "Our DFT code, r²SCAN single point with density of states (16 atoms, 64 k-points, 512-point k-mesh for the density of states): 24 s on 16 vCPUs (Intel Xeon).", "Our DFT code, r²SCAN+SOC single point with density of states (16 atoms, 64 k-points, 512-point k-mesh for the density of states): 52 s on 16 vCPUs (AMD EPYC).", "Together these used 63 vCPU-minutes."]}}